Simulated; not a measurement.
{"formula": "AgIrF7", "space_group": "Pnma", "property": "altermagnetism and spin splitting", "method": {"name": "r²SCAN", "program": "dft", "known_error": "Its classing of a given order agreed with a second analysis for all 137 antiferromagnets in our tests, so it is as sure as the calculated order and structure."}, "notes": ["The values leave out spin–orbit coupling.", "The remaining notes are on the crystal's structure and ground state.", "The ground state's band edges weren't searched for again with spin–orbit coupling, so its gap with that may be too wide. The ground state's two gaps alone don't show whether spin–orbit coupling has inverted the bands.", "The magnetic orders were compared without spin–orbit coupling, which is strong on Ir, and can change which is lowest.", "r²SCAN can choose the wrong magnetic order, or give one to a crystal that really has none."], "caution": "The crystal's structure or ground state is in some doubt; see the notes after the results.", "values": {"is_altermagnet": false, "largest_spin_moment_within_a_sphere_μB": 0.92, "best_other_order_less_best_altermagnet_meV_per_magnetic_atom": -8.5}, "structure": {"cell": {"a": 7.891, "b": 7.078, "c": 10.386}, "sites": [["Ag", "4c", 0.1495, 0.25, 0.245], ["Ir", "4c", 0.3057, 0.25, 0.5587], ["F", "4c", 0.0208, 0.25, 0.0154], ["F", "4c", 0.0946, 0.25, 0.6318], ["F", "4c", 0.401, 0.25, 0.2039], ["F", "8d", 0.1189, 0.5657, 0.1793], ["F", "8d", 0.2352, 0.0674, 0.4365]], "relaxed_in": "r²SCAN", "starting_structure": "a measured one from the Crystallography Open Database"}, "ground_state": {"method": "r²SCAN", "program": "dft", "energy_above_hull_meV_per_atom": 7, "magnetic_order": "antiferromagnetic"}, "notes_on_the_results": {"notes": ["In the calculated order, spins are opposed in all of the Ir–Ir pairs at 4.84 Å and in all at 5.60 Å. The real crystal's pattern can be another.", "It isn't an altermagnet, since an inversion takes one spin's atoms to the other's, which makes the two spins' bands the same at every k-point. Of the orders that were searched, the best altermagnet lies 8.5 meV per Ir higher. That compares the best order of each sort on the structure and k-points of the search's rougher runs, and so leaves out what each gains by relaxing.", "The remaining notes are on the crystal's structure and ground state.", "Without a U, the gap in r²SCAN of a compound with moments on an open d shell can be several times too narrow."]}}